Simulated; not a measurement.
{"formula": "Rb2CePaTe4", "space_group": "P2/m", "property": "Bader charges", "method": {"name": "r²SCAN+rVV10, with Bader's analysis of the density", "program": "our DFT code", "known_error": "In our tests on over 100 crystals, our DFT code's and VASP's mean charges of an element differed by 0.01 e in the median, and by about 0.3 e at most, in perchlorates, where our DFT code's match a calculation with all the electrons."}, "notes": ["A Bader charge is not an oxidation state: in a salt it's usually smaller, and in an alloy it also counts how the atoms share the space.", "Our own script averages the atoms' charges, and gives any maximum of the density on a bond between two like atoms of a non-metal or metalloid to those atoms.", "Electrons between the atoms, as in an electride, count as an atom's unless the density has a maximum there.", "The values leave out spin–orbit coupling.", "The remaining notes are on the crystal's structure and ground state.", "Few compounds of Pa have been made, so a missing competing phase is likelier than usual.", "r²SCAN leaves the 4f electron of trivalent Ce at the Fermi level, which can make an insulator a metal. A partly filled 4f shell has several states in r²SCAN, and a calculation can end in one that is up to 0.1 eV per atom above the lowest.", "A partly filled 5f shell has several states in r²SCAN, and a calculation can end in one that is up to 0.1 eV per atom above the lowest, with another gap and another ranking of the magnetic orders. In our tests, r²SCAN's volumes for metals with moments on uranium, plutonium or americium ran from 6% too small to 15% too large.", "The ground state's moments on protactinium are the spins alone, without the orbital moments that spin–orbit coupling brings. The real moments on protactinium, and their order, may be quite different, and in many such metals they vanish.", "DFT can miss strong correlation in the 5f bands of protactinium, so the real states at the Fermi level may be quite different.", "r²SCAN+rVV10 can give a metal moments that are too large, or that the real one lacks, and can choose the wrong order."], "caution": "The crystal's structure or ground state is in some doubt; see the notes after the results.", "structure": {"cell": {"a": 8.031, "b": 4.556, "c": 8.878, "beta": 106.99}, "sites": [["Rb", "1a", 0, 0, 0], ["Rb", "1e", 0.5, 0.5, 0], ["Ce", "1f", 0, 0.5, 0.5], ["Pa", "1g", 0.5, 0, 0.5], ["Te", "2m", 0.2425, 0, 0.7094], ["Te", "2n", 0.2673, 0.5, 0.2914]], "relaxed_in": "r²SCAN+rVV10", "starting_structure": "a calculated one from the Alexandria database"}, "values": {"mean_charges_e": {"Rb": 0.77, "Ce": 1.67, "Pa": 1.81, "Te": -1.26}, "mean_basin_volumes_Å3": {"Rb": 29.8, "Ce": 23.4, "Pa": 25.1, "Te": 50.7}}, "ground_state": {"method": "r²SCAN+rVV10", "program": "our DFT code", "energy_above_hull_meV_per_atom": 16, "magnetic_order": "ferromagnetic", "kind_of_order_is_decided_in_this_method": false}, "notes_on_the_results": {"notes": ["The remaining notes are on the crystal's structure and ground state.", "The magnetic order is undecided, since an order that lay near or below parallel spins in rougher runs has no final run on this structure.", "Spin–orbit coupling takes the ground state's density of states at the Fermi level from 0.29 to 0.62 per eV per atom. So large a change may come from a sharp peak, and is then unreliable."]}, "run_times": {"this_property": ["Our DFT code, r²SCAN+rVV10 single point with Bader charges (16 atoms, 144 k-points, spin-polarised): 14 min on 16 vCPUs (Intel Xeon)."]}}